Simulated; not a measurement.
{"formula": "NaGdO2", "space_group": "I4_1/amd", "property": "Raman spectrum", "method": {"name": "harmonic modes at Γ, from force constants by displacements in r²SCAN, and Raman tensors by perturbation theory in PBEsol, with Placzek's formula for a powder's areas at 532 nm and 300 K, off resonance", "program": "The DFT code, with our own scripts for the modes, their symmetries and their areas", "known_error": "In our tests on 11 magnets with a gap, ten of them with a U, half of 62 measured Raman lines were met within 1.2%, and nine in ten within 3.8%."}, "notes": ["Strongest means of largest area. Widths aren't calculated, and a narrow line may stand taller.", "At third order the DFT code takes a magnet only in a GGA without a U, whose gap is usually far too narrow, and the response may then be several times too large. So the lines' areas, the permittivity and any longitudinal frequency are unsettled, and nothing that rests on them counts as a value.", "Only a few kinds of bond are examined in naming a mode's motion, so it may also stretch others.", "Scattering by magnons is left out.", "The remaining notes are on the crystal's structure and ground state.", "The gap in r²SCAN is typically 20 to 30% too narrow, by our tests.", "r²SCAN can choose the wrong magnetic order, or give one to a crystal that really has none."], "caution": "Some of these results are doubtful; see the notes after them.", "structure": {"origin_choice": 2, "cell": {"a": 4.652, "c": 10.472}, "sites": [["Na", "4a", 0, 0.75, 0.125], ["Gd", "4b", 0, 0.25, 0.375], ["O", "8e", 0, 0.25, 0.153]], "relaxed_in": "r²SCAN", "starting_structure": "a measured one from the Crystallography Open Database"}, "values": {"lines_allowed_by_symmetry": 8, "strongest_line_cm-1": null, "strongest_line_percent_of_area": null, "strongest_line_efficiency_1e-9_per_cm_per_sr": null, "total_efficiency_1e-9_per_cm_per_sr": null, "lines": [{"frequency_cm-1": 102, "symmetry": "B1g", "area_percent_of_strongest": null, "kinetic_energy_and_motion": "Na 85%"}, {"frequency_cm-1": 115, "symmetry": "Eg", "area_percent_of_strongest": null, "kinetic_energy_and_motion": "Gd 91%"}, {"frequency_cm-1": 195, "symmetry": "B1g", "area_percent_of_strongest": null, "kinetic_energy_and_motion": "Gd 90%"}, {"frequency_cm-1": 219, "symmetry": "Eg", "area_percent_of_strongest": null, "kinetic_energy_and_motion": "Na 54%, O 37%"}, {"frequency_cm-1": 320, "symmetry": "Eg", "area_percent_of_strongest": null, "kinetic_energy_and_motion": "O 60%, Na 40%; stretches Na–O"}, {"frequency_cm-1": 379, "symmetry": "A1g", "area_percent_of_strongest": null, "kinetic_energy_and_motion": "O 100%; stretches Gd–O"}, {"frequency_cm-1": 382, "symmetry": "Eg", "area_percent_of_strongest": null, "kinetic_energy_and_motion": "O 100%; stretches Gd–O"}, {"frequency_cm-1": 388, "symmetry": "B1g", "area_percent_of_strongest": null, "kinetic_energy_and_motion": "O 93%; stretches Gd–O"}], "optical_modes_by_where_symmetry_allows_them": {"Raman": "A1g + 3B1g + 4Eg", "infrared": "2A2u + 3Eu", "neither Raman nor infrared": "B2u"}, "mean_electronic_permittivity_in_PBEsol": null}, "ground_state": {"method": "r²SCAN", "program": "dft", "energy_above_hull_meV_per_atom": 0, "magnetic_order": "antiferromagnetic"}, "notes_on_the_results": {"notes": ["By the unsettled areas, the line of largest area, at 382 cm⁻¹ and of symmetry Eg, has an efficiency of 156 × 10⁻⁹ per cm and steradian, and 36% of the area of all the lines. Together, they have 429 × 10⁻⁹ per cm and steradian.", "The line at 379 cm⁻¹ is 84% as strong as the strongest, so a small error could make them change places.", "A separate calculation of its harmonic spectrum, by frozen waves, found no imaginary mode at its own wavevectors."]}, "run_times": {"this_property": ["r²SCAN finite-difference Γ-point phonons with their ground state (8 atoms, 75 k-points, spin-polarised): 39 s on 16 vCPUs (AMD EPYC).", "PBEsol single point, 3 runs (8 atoms, spin-polarised): from 9 s (75 k-points) to 21 s (400 k-points) on 4 vCPUs (Intel Xeon), summing to 40 s.", "PBEsol DFPT Raman tensors and χ⁽²⁾ with their ground state (8 atoms, 4×4×4 k-mesh, 6×6×6 k-mesh for the field's response in a reduced basis, spin-polarised): 4.1 min on 16 vCPUs (Intel Xeon).", "PBEsol single point with band energies, 4 runs (8 atoms, 400 k-points, spin-polarised): from 23 s (bands at 21 k-points) to 41 s (bands at 61 k-points) on 4 vCPUs (Intel Xeon), summing to 1.9 min.", "Together these used 87 vCPU-minutes."]}}